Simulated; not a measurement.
{"formula": "ScHfZn6", "space_group": "Amm2", "property": "plasma frequency and Fermi velocity", "method": {"name": "r²SCAN", "program": "The DFT code and BoltzTraP2 26.3.1", "known_error": "In our tests on 28 metals, its plasma frequencies missed the measured ones by 13% in the median and were mostly too high, most of all in the magnets Fe and FeSn, at 1.7 and 2.6 times the measured."}, "notes": ["BoltzTraP2 interpolated the bands from 283 irreducible k-points. The sums over the Fermi surface are at 300 K, without spin–orbit coupling. The plasma frequency is Drude's, unscreened. All electrons are taken to have one mean free path λ, which isn't calculated. Correlations that make electrons heavier are left out."], "values": {"plasma_frequency_eV": 4.46, "rms_fermi_velocity_1e5_m_per_s": 5.7, "resistivity_times_mean_free_path_1e-16_ohm_m2": 15.5, "lowest_plasma_frequency_eV": 3.51, "highest_plasma_frequency_eV": 4.98, "resistivity_times_mean_free_path_along_best_axis_1e-16_ohm_m2": 12.4, "resistivity_times_mean_free_path_along_worst_axis_1e-16_ohm_m2": 23.3}, "structure": {"cell": {"a": 4.277, "b": 6.168, "c": 9.644}, "sites": [["Sc", "2a", 0, 0, 0], ["Hf", "2b", 0.5, 0, 0.2806], ["Zn", "2a", 0, 0, 0.4672], ["Zn", "2b", 0.5, 0, 0.8094], ["Zn", "4d", 0, 0.212, 0.731], ["Zn", "4e", 0.5, 0.2136, 0.5494]], "relaxed_in": "r²SCAN", "starting_structure": "a calculated one from the Open Quantum Materials Database"}, "ground_state": {"method": "r²SCAN", "program": "dft", "energy_above_hull_meV_per_atom": 15, "magnetic_order": "none"}, "notes_on_the_results": {"notes": ["The plasma frequency is 4.98 eV along c, 4.74 along a and 3.51 along b, with a root mean square of 4.46. On their own k-mesh, these sums have 0.37 states per eV and atom at the Fermi level.", "The resistivity times λ is 12.4 × 10⁻¹⁶ Ω m² along a, 14.2 along c and 23.3 along b, with a harmonic mean of 15.5."]}, "run_times": {"this_property": ["r²SCAN single point with band energies (8 atoms, 336 k-points, bands at 105 k-points): 28 s on 4 vCPUs (AMD EPYC).", "r²SCAN single point with band energies, 2 runs (8 atoms, 336 k-points): 18 s (bands at 283 k-points) and 18 s (bands at 320 k-points) on 16 vCPUs (AMD EPYC).", "BoltzTraP2, band interpolation and Boltzmann transport, 2 runs (8 atoms, 5 bands): 6 s (105 irreducible k-points) and 7 s (283 irreducible k-points) on 4 vCPUs (AMD EPYC).", "Together these used 12 vCPU-minutes."]}}